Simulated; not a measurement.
{"formula": "Rb5InPb8", "space_group": "R-3m", "property": "surface energy and band edges", "of": {"face": "(0 1 -1 2)", "termination": "RbPb, with Rb at 0.47 Å beneath it as cut"}, "method": {"name": "r²SCAN on a slab, with HSE06 for the band edges that are marked so", "program": "dft", "known_error": "In our tests on ten faces, ionisation energies were on average 0.4 eV off in HSE06 and 0.8 in r²SCAN, and up to 1.1 and 1.7 too low (MgO), and seven faces' affinities 0.3 and 0.4 eV off on average, and up to 0.9 and 1.2; the surface energy is untested."}, "notes": ["The slab is bare and stoichiometric. A learned potential (PET-OMat) chose its cut and starting positions, from which r²SCAN relaxed it, with its middle held. A reconstruction may have been missed.", "The remaining notes are on the crystal's structure and ground state.", "Without spin–orbit coupling, the gap in r²SCAN of a compound of Pb, Bi or Po can be far wider than the real one, as it is in PbTe and Bi₂Te₃."], "structure": {"cell": {"a": 7.095, "c": 38.79}, "sites": [["Rb", "3a", 0, 0, 0], ["Rb", "6c", 0, 0, 0.181], ["Rb", "6c", 0, 0, 0.2798], ["In", "3b", 0, 0, 0.5], ["Pb", "6c", 0, 0, 0.3747], ["Pb", "18h", 0.157, 0.843, 0.5645]], "relaxed_in": "r²SCAN", "starting_structure": "a calculated one from the Materials Cloud three-dimensional crystals database, as copied in the data set Massive Atomic Diversity", "slab": {"atoms": 42, "thickness_A": 17.6, "surface_cell": {"a": 7.09, "b": 13.56, "gamma": 90.0}}}, "values": {"surface_energy_J_per_m2": 0.21, "ionisation_energy_eV": 2.24, "electron_affinity_eV": 1.94, "ionisation_energy_hse06_eV": 2.3, "electron_affinity_hse06_eV": 1.92, "gap_at_face_eV": 0.3, "tensile_surface_stress_averaged_over_directions_N_per_m": 0.1, "outer_atoms_move_out_from_slab_middle_A": {"Rb": -0.3, "Pb": 0.0}}, "ground_state": {"method": "r²SCAN", "program": "dft", "energy_above_hull_meV_per_atom": 0, "magnetic_order": "none"}, "notes_on_the_results": {"notes": ["The cut breaks 22.9 Rb–Pb (3.75 to 4.52 Å) and 4.2 Pb–Pb (3.75 Å) bonds per nm², besides 6.2 Rb–Rb (3.83 to 4.59 Å) and 2.1 Rb–In (4.13 Å) contacts, for the two new faces together.", "The values leave out spin–orbit coupling, which takes the crystal's gap from 0.30 to 0.38 eV, and can move both band edges.", "Another cut of this face gives 0.19 J/m²."]}, "run_times": {"this_property": ["The learned potential PET-OMat, first guess at the structure, which DFT may not use (14 atoms): 8 s on 4 vCPUs (AMD EPYC).", "The learned potential PET-OMat, screening and relaxations of candidate slabs, 3 runs (at most 128 atoms): from 64 s (1 face) to 5.0 min (13 faces) on 16 vCPUs, summing to 7.2 min.", "r²SCAN single point, 5 runs: from 17 s (14 atoms, 48 k-points) to 52 s (28 atoms, 16 k-points, cell with vacuum) on 4 vCPUs (AMD EPYC), summing to 3.2 min.", "r²SCAN single point, 18 runs: from 13 s (28 atoms, 12 k-points, cell with vacuum) to 1.9 min (42 atoms, 32 k-points, cell with vacuum) on 16 vCPUs, summing to 12 min.", "r²SCAN relaxation in a fixed cell, 8 runs (cell with vacuum): from 29 s (28 atoms, 8 k-points, 5 steps) to 2.8 min (84 atoms, 4 k-points, 8 steps) on 16 vCPUs (AMD EPYC), summing to 9.6 min.", "r²SCAN single point with band energies, 4 runs (bands at 14 k-points, cell with vacuum): from 55 s (42 atoms, 12 k-points) to 4.5 min (84 atoms, 6 k-points) on 16 vCPUs (AMD EPYC), summing to 8.5 min.", "r²SCAN single point with band energies (14 atoms, 32 k-points, bands at 1 k-point): 11 s on 4 vCPUs (AMD EPYC).", "HSE06 single point (14 atoms, 32 k-points): 19 s on 32 vCPUs (AMD EPYC).", "HSE06 single point, 4 runs (cell with vacuum): from 87 s (28 atoms, 6 k-points) to 6.2 min (56 atoms, 4 k-points) on 16 vCPUs (AMD EPYC), summing to 11 min.", "Together these used 13 vCPU-hours.", "These runs were for 6 cuts of its faces together."]}}